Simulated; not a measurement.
{"formula": "GdPtAl", "space_group": "Pnma", "property": "Bader charges", "method": {"name": "r²SCAN, with Bader's analysis of the density", "program": "our DFT code", "known_error": "In our tests on over 100 crystals, our DFT code's and VASP's mean charges of an element differed by 0.01 e in the median, and by about 0.3 e at most, in perchlorates, where our DFT code's match a calculation with all the electrons."}, "notes": ["A Bader charge is not an oxidation state: in a salt it's usually smaller, and in an alloy it also counts how the atoms share the space.", "Our own script averages the atoms' charges, and gives any maximum of the density on a bond between two like atoms of a non-metal or metalloid to those atoms.", "Electrons between the atoms, as in an electride, count as an atom's unless the density has a maximum there.", "The values leave out spin–orbit coupling.", "The remaining notes are on the crystal's structure and ground state.", "r²SCAN can choose the wrong magnetic order in a metal."], "caution": "The crystal's structure or ground state is in some doubt; see the notes after the results.", "values": {"mean_charges_e": {"Gd": 1.54, "Pt": -3.0, "Al": 1.47}, "mean_basin_volumes_Å3": {"Gd": 17.3, "Pt": 33.0, "Al": 9.6}}, "structure": {"cell": {"a": 7.013, "b": 4.424, "c": 7.725}, "sites": [["Gd", "4c", 0.0294, 0.25, 0.1812], ["Pt", "4c", 0.2775, 0.25, 0.8851], ["Al", "4c", 0.1439, 0.25, 0.5654]], "relaxed_in": "r²SCAN", "starting_structure": "a calculated one from the Open Quantum Materials Database"}, "ground_state": {"method": "r²SCAN", "program": "our DFT code", "energy_above_hull_meV_per_atom": 0, "magnetic_order": "antiferromagnetic"}, "notes_on_the_results": {"notes": ["The remaining notes are on the crystal's structure and ground state.", "Learned potentials relaxed some other structures of this formula and put them higher, and DFT didn't calculate them, so one may still be lower."]}, "run_times": {"this_property": ["Our DFT code, r²SCAN single point with Bader charges (24 atoms, 200 k-points, spin-polarised): 1.9 min on 16 vCPUs (AMD EPYC)."]}}